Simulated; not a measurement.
{"formula": "Fe2SbCl8", "space_group": "C2/m", "property": "orbital make-up of the electronic states", "method": {"name": "r²SCAN+U+rVV10 (U = 2.5 eV on Fe), with Löwdin's projections of the states", "program": "our DFT code", "known_error": "In our tests on eleven compounds of Cr to Ni, VASP's U, which acts on other orbitals than our DFT code's, gave the d states 1 to 9 points more of the valence edge, in one made the lowest empty state another band's, and moved the d states' centre up by up to 0.4 eV and the anion's p down by up to 0.6 in the five where those were compared, while another choice of orbitals often changes a share by 10 to 60% of itself."}, "notes": ["Our DFT code projects the states on free atoms' orbitals, made orthogonal by Löwdin's method, and our own script averages over energy, so counts and shares are approximate.", "A shell's centre is the mean energy of the middle 80% of its filled states, over all its element's atoms, and its marks are the means around their 10% and 90% points. Its count includes its share of the bonds, so a formally empty shell has one too.", "Energies are from the valence-band top, and states are counted down to −12 eV, or −17 for Sb 5s, Sb 5p and Cl 3p. A shell may have gaps between its marks, so its centre is a mean and needn't be a level. Weight in a distant band can pull a mark far out, and the centre too.", "The U lowers the filled states of the shell that it acts on and raises the empty ones, so these figures depend on its size.", "The shares of the highest filled and the lowest empty state are means over any states that are degenerate with them. Those within 0.3 eV can differ, since a flatter band nearby can outweigh that state.", "The rest of the states lies in shells that aren't named, such as most elements' outer s, or in no orbital, as between the atoms. Most metals' empty p shells aren't projected on, so their neighbours' counts and shares take in part of that weight.", "These states are calculated without spin–orbit coupling, which would split Sb 5p.", "The remaining notes are on the crystal's structure and ground state.", "In our tests on five chlorides and bromides, the gap in r²SCAN with a U was up to 1.5 eV too narrow.", "r²SCAN+U+rVV10 can choose the wrong magnetic order, or give one to a crystal that really has none."], "caution": "The crystal's structure or ground state is in some doubt; see the notes after the results.", "values": {"filled_shells": {"Fe 3d": {"electrons_per_atom": 6.1, "centre_eV": -4.77, "lower_mark_eV": -6.1, "upper_mark_eV": -1.0}, "Sb 5s": {"electrons_per_atom": 1.9, "centre_eV": -8.08, "lower_mark_eV": -13.3, "upper_mark_eV": -0.8}, "Sb 5p": {"electrons_per_atom": 1.9, "centre_eV": null, "lower_mark_eV": null, "upper_mark_eV": -3.6}, "Cl 3p": {"electrons_per_atom": 5.5, "centre_eV": -2.87, "lower_mark_eV": -5.1, "upper_mark_eV": -1.3}}, "shares_within_0.3_eV_of_the_valence_band_top_percent": {"Fe 3d": 82, "Cl 3p": 12, "Sb 5p": 2, "Sb 5s": 1, "the rest": 2}, "shares_within_0.3_eV_of_the_conduction_band_bottom_percent": {"Fe 3d": 54, "Cl 3p": 37, "Sb 5s": 8, "the rest": 1}, "shares_of_the_highest_filled_state_percent": {"Fe 3d": 80, "Cl 3p": 15, "Sb 5s": 2, "Sb 5p": 1, "the rest": 2}, "shares_of_the_lowest_empty_state_percent": {"Fe 3d": 57, "Cl 3p": 33, "Sb 5s": 8, "the rest": 1}}, "structure": {"cell": {"a": 12.993, "b": 7.312, "c": 6.219, "beta": 94.71}, "sites": [["Fe", "4i", 0.1872, 0, 0.6125], ["Sb", "2a", 0, 0, 0], ["Cl", "4i", 0.1768, 0, 0.2422], ["Cl", "4i", 0.3485, 0, 0.7358], ["Cl", "8j", 0.0874, 0.2295, 0.749]], "relaxed_in": "r²SCAN+U+rVV10 (U = 2.5 eV on Fe)", "starting_structure": "a calculated one from the Alexandria database"}, "ground_state": {"method": "r²SCAN+U+rVV10", "program": "our DFT code", "energy_above_hull_meV_per_atom": 129, "magnetic_order": "antiferromagnetic"}, "notes_on_the_results": {"notes": ["Part of Sb 5p lies far down, among the s bands, which pull its lower mark down to −15.7 eV, and can pull its centre too, which comes out at −6.41 eV, so neither is given as a value.", "The remaining notes are on the crystal's structure and ground state.", "The electrons with a U may settle in several states, and this is the lowest that a search found in this cell."]}, "run_times": {"this_property": ["Our DFT code, r²SCAN+U+rVV10 single point with density of states (22 atoms, 5×5×5 k-mesh, 9×9×9 k-mesh for the density of states, spin-polarised): 5.6 min on 16 vCPUs (Intel Xeon)."]}}